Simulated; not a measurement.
{"material": "amorphous SiO₂/largely crystalline HfO₂ with an oxide layer of 75% Sr and 25% Eu", "family": "dipole layers between amorphous silica and largely crystalline hafnia", "design": {"dopant": "Eu", "codopant": "Sr", "share": 75}, "added_cations_1e14_per_cm2": {"Eu": 1.81, "Sr": 5.44}, "method": "Learned potentials made this structure. NEP89 quenched the two films, and PET-MAD relaxed them, and then, with every mass set to 25 u, melted the middle of the stack at 5000 K, held it at 3200 K for 4.5 ps, cooled it to 1400 K in 9 ps and then to 100 K, and relaxed it. r²SCAN in VASP at 420 eV (PAW, Γ point, dipole correction) then relaxed it for up to 12 steps, towards 0.12 eV/Å. Atoms tagged 0 stayed where the potentials put them, and those tagged 2 moved as one body. A threshold shift is the vacuum step of a blank, which is the same stack with a layer of HfO₂, less this stack's. The learned potential is poor for open 4f shells, so it melted Y in place of Eu, and only the DFT relaxation tells the two apart. There Eu is trivalent, with its 4f electrons held in the core, so their levels are left out of the gap. Our DFT code has no PAW file of Eu, Gd or Yb with 4f in the core, so VASP calculated these cells. The undoped ones are our DFT code's.", "check_against_measurements": "This method missed its check: for six elements, differences between mean shifts were 0.32 V off, where 0.25 was allowed and predicting no change gives 0.44. That supports a large change's direction, and not its size. The other quantities are unchecked. No measured shift was compared for Eu. Measured with Sr alone, in other stacks: the most negative of five caps of unknown dose (Kirsch et al., Applied Physics Letters, 2008), whose shifts were 0.25 to 0.6 V in size (Sivasubramani et al., VLSI Symposium 2007).", "limits": "There is no silicon channel, gate metal or fixed charge, and the layer was put at the interface by hand. The potentials have no explicit long-range electrostatics. PET-MAD's energies favour large dipoles more than r²SCAN's do, so it probably exaggerates differences between layers. The slab's free faces can set its gap. The melt's height is fixed by an assumed volume for each oxide, which the added thickness mostly repeats.", "note": "This is one small glass. Its step scatters from glass to glass by 0.6 to 1.2 V, depending on the layer, so only the mean of many is a prediction. A state's shares are of its weight inside VASP's PAW spheres, and another division would give other shares.", "zero_of_the_shifts": "The blank only adds HfO₂ to HfO₂, which should shift nothing, yet its vacuum step lies 0.26 ± 0.05 V from that of the stack with no layer, for an unknown cause. So the zero of these shifts is unsure by about that much, and those from the blank were mostly more negative than the measured ones.", "threshold_shift_of_all_cells_V": {"mean": -1.008, "standard_error": 0.083, "cells": 128, "mean_from_the_stack_with_no_layer": -0.743}, "r2SCAN": {"vacuum_step_hafnia_less_silica_eV": -0.065, "slab_gap_eV": 4.131, "highest_filled_state_shares": {"Si": 0.0, "O": 0.94, "Hf": 0.06, "Sr": 0.0, "Eu": 0.0}, "lowest_empty_state_shares": {"Si": 0.02, "O": 0.29, "Hf": 0.52, "Sr": 0.14, "Eu": 0.03}, "threshold_shift_V": -2.24, "largest_force_left_eV_per_angstrom": 0.246, "dopants": {"Eu": {"effective_coordination_number": 4.95, "oxygen_bond_angstrom": 2.286, "share_of_its_oxygens_on_Si": 0.64, "share_of_its_oxygens_on_Hf": 0.64}, "Sr": {"effective_coordination_number": 4.6, "oxygen_bond_angstrom": 2.501, "share_of_its_oxygens_on_Si": 0.48, "share_of_its_oxygens_on_Hf": 0.68}}, "Si_O_Si_bridges": 41, "oxygens_on_one_Si": 14, "O_O_bonds": 0}, "structure_from_the_learned_potentials": {"cell_angstrom": [10.5, 10.5, 29.0], "elements": "Si O Si Si Si O O Si O O Si O O O O O Si O Si O O O O Si O Si Si O O O O Si O O O Si Si Si O O O Si Si Si Si O Si O O O O O O Si O O Si O O O O O O O O O Si O O Si O O Hf Hf O O O O Hf O Hf O O O O O O O Hf O O O O Hf Hf O O O Hf Hf O O Hf Hf O O O Hf O O O O O O O Hf Hf O Hf O O O O O O O O Hf O Hf O Hf Hf O O Hf O Hf O Hf O Hf Hf O Sr O Eu O Sr Sr O O Sr Eu Sr O O O O Sr O", "tags": "00010100000110000111010101100011010000111011011010101100001101001110101121222121112211121121222212212221221122112221221111221112121121122122111111111111111111111", "positions_angstrom": [[4.517, 4.554, 6.111], [3.075, 4.313, 6.805], [4.161, 9.939, 6.128], [7.33, 10.428, 12.462], [8.043, 7.101, 6.194], [4.154, 0.573, 10.184], [4.951, 3.144, 5.455], [3.866, 0.668, 8.609], [1.1, 3.578, 8.471], [8.564, 9.489, 8.56], [5.426, 1.963, 6.472], [9.974, 0.464, 10.254], [10.16, 1.792, 12.608], [9.339, 2.092, 8.2], [1.422, 2.11, 6.364], [8.844, 5.83, 5.598], [1.598, 0.598, 6.945], [7.292, 1.114, 9.563], [3.417, 0.916, 11.673], [7.999, 9.658, 11.15], [9.036, 8.365, 6.256], [6.249, 6.204, 14.517], [6.899, 2.22, 7.037], [8.738, 2.396, 13.069], [2.257, 0.732, 8.423], [4.858, 5.801, 11.058], [8.424, 0.087, 9.792], [7.51, 6.721, 7.692], [4.508, 1.939, 7.826], [8.569, 0.456, 6.303], [9.955, 7.631, 13.489], [0.989, 7.357, 14.043], [5.689, 4.797, 7.218], [4.551, 8.286, 14.389], [2.621, 10.382, 5.909], [6.006, 6.187, 7.99], [9.541, 4.578, 6.313], [8.461, 1.982, 6.818], [5.258, 8.361, 17.597], [5.596, 6.067, 9.573], [1.022, 7.25, 10.442], [9.264, 9.726, 7.092], [1.806, 6.253, 11.408], [4.698, 9.805, 13.737], [1.624, 3.633, 6.918], [1.845, 1.145, 11.315], [0.337, 0.679, 11.632], [5.227, 0.574, 5.657], [7.805, 3.892, 16.412], [0.638, 4.596, 6.054], [0.778, 5.008, 11.864], [5.017, 7.252, 7.27], [0.215, 9.815, 12.468], [4.913, 6.746, 13.845], [9.304, 4.631, 7.947], [4.519, 5.859, 5.12], [5.155, 7.275, 5.643], [0.322, 10.137, 7.137], [8.081, 9.998, 13.795], [3.362, 10.257, 12.872], [6.736, 7.377, 5.259], [5.823, 9.915, 12.565], [4.384, 8.617, 5.222], [4.37, 9.854, 7.768], [8.852, 3.995, 12.765], [9.65, 3.592, 10.371], [9.68, 4.754, 11.539], [8.979, 3.137, 5.796], [3.724, 5.812, 14.609], [10.008, 3.449, 8.832], [4.314, 2.12, 12.135], [8.91, 6.088, 11.192], [3.752, 2.861, 22.359], [1.86, 6.917, 19.689], [8.996, 1.45, 21.874], [3.755, 1.489, 23.834], [2.005, 3.979, 22.057], [0.029, 5.802, 18.877], [0.254, 2.865, 22.355], [7.361, 2.286, 20.224], [5.55, 1.515, 19.744], [0.435, 3.588, 16.344], [5.501, 1.451, 21.873], [3.75, 6.749, 23.805], [2.302, 2.459, 18.156], [2.389, 4.961, 19.552], [3.85, 0.128, 19.587], [2.008, 9.236, 22.045], [3.804, 3.942, 18.532], [7.674, 4.984, 19.907], [7.253, 4.31, 23.878], [7.963, 6.392, 17.776], [3.75, 4.307, 23.88], [0.256, 8.119, 22.326], [5.501, 5.457, 23.443], [9.001, 3.976, 22.063], [2.19, 7.669, 17.876], [3.759, 9.545, 23.864], [9.006, 0.195, 23.451], [9.25, 2.372, 16.408], [5.501, 3.977, 22.068], [0.255, 4.31, 23.872], [7.256, 8.116, 22.33], [2.02, 4.48, 15.271], [0.252, 6.749, 23.797], [5.498, 6.704, 21.851], [2.673, 4.883, 17.048], [8.706, 6.597, 19.673], [5.51, 9.234, 22.048], [2.005, 6.709, 21.847], [0.421, 0.358, 19.353], [7.49, 1.59, 12.29], [7.25, 1.491, 23.835], [0.257, 9.547, 23.864], [0.255, 1.49, 23.825], [9.209, 1.625, 19.584], [3.757, 8.117, 22.327], [7.25, 6.75, 23.806], [6.995, 4.629, 18.077], [3.663, 7.899, 20.204], [9.006, 8.689, 15.999], [5.526, 4.51, 11.693], [8.997, 6.706, 21.848], [7.26, 9.546, 23.869], [0.769, 6.04, 14.951], [5.541, 2.876, 18.24], [8.673, 0.916, 17.718], [2.005, 5.457, 23.436], [0.039, 0.697, 15.663], [7.25, 2.863, 22.361], [0.438, 2.789, 20.189], [5.38, 8.761, 19.48], [9.003, 5.457, 23.438], [8.388, 2.178, 14.599], [7.201, 7.987, 20.132], [5.508, 0.195, 23.452], [2.009, 1.453, 21.872], [9.923, 9.64, 14.551], [9.005, 9.234, 22.046], [2.008, 0.195, 23.45], [3.799, 2.709, 20.246], [0.735, 4.013, 18.455], [2.167, 1.22, 19.8], [6.398, 10.423, 18.991], [5.265, 3.405, 13.878], [2.037, 7.064, 12.836], [3.893, 6.939, 16.749], [9.349, 3.24, 18.372], [2.499, 0.798, 15.424], [8.532, 6.219, 15.31], [1.312, 8.694, 14.932], [5.099, 5.439, 17.971], [0.11, 9.079, 17.758], [9.745, 8.035, 11.295], [5.819, 2.7, 10.233], [4.958, 6.957, 12.22], [2.973, 2.932, 14.665], [4.929, 0.264, 14.998], [0.154, 7.944, 20.16], [6.871, 9.93, 16.527], [3.221, 5.682, 10.826]]}, "structure_after_r2SCAN": {"cell_angstrom": [10.5, 10.5, 29.0], "elements": "Si O Si Si Si O O Si O O Si O O O O O Si O Si O O O O Si O Si Si O O O O Si O O O Si Si Si O O O Si Si Si Si O Si O O O O O O Si O O Si O O O O O O O O O Si O O Si O O Hf Hf O O O O Hf O Hf O O O O O O O Hf O O O O Hf Hf O O O Hf Hf O O Hf Hf O O O Hf O O O O O O O Hf Hf O Hf O O O O O O O O Hf O Hf O Hf Hf O O Hf O Hf O Hf O Hf Hf O Sr O Eu O Sr Sr O O Sr Eu Sr O O O O Sr O", "tags": "00010100000110000111010101100011010000111011011010101100001101001110101121222121112211121121222212212221221122112221221111221112121121122122111111111111111111111", "positions_angstrom": [[4.517, 4.554, 6.111], [3.075, 4.313, 6.805], [4.161, 9.939, 6.128], [7.625, 10.407, 12.548], [8.043, 7.101, 6.194], [4.261, 0.518, 10.138], [4.951, 3.144, 5.455], [3.866, 0.668, 8.609], [1.1, 3.578, 8.471], [8.564, 9.489, 8.56], [5.426, 1.963, 6.472], [10.132, 0.449, 10.194], [10.382, 1.707, 12.572], [9.339, 2.092, 8.2], [1.422, 2.11, 6.364], [8.844, 5.83, 5.598], [1.598, 0.598, 6.945], [7.428, 1.144, 9.678], [3.585, 0.999, 11.597], [8.217, 9.666, 11.184], [9.036, 8.365, 6.256], [6.582, 6.658, 14.687], [6.899, 2.22, 7.037], [9.04, 2.311, 13.214], [2.257, 0.732, 8.423], [5.11, 5.792, 11.106], [8.548, 0.084, 9.82], [7.51, 6.721, 7.692], [4.508, 1.939, 7.826], [8.569, 0.456, 6.303], [10.314, 7.594, 13.517], [1.339, 7.28, 14.066], [5.689, 4.797, 7.218], [4.749, 8.46, 14.314], [2.621, 10.382, 5.909], [6.006, 6.187, 7.99], [9.541, 4.578, 6.313], [8.461, 1.982, 6.818], [6.327, 8.353, 17.568], [5.707, 6.049, 9.567], [1.249, 7.107, 10.405], [9.264, 9.726, 7.092], [2.027, 6.127, 11.396], [4.92, 9.974, 13.723], [1.624, 3.633, 6.918], [2.02, 1.208, 11.214], [0.552, 0.65, 11.546], [5.227, 0.574, 5.657], [8.749, 3.987, 16.385], [0.638, 4.596, 6.054], [0.986, 4.885, 11.815], [5.017, 7.252, 7.27], [0.548, 9.769, 12.366], [5.27, 6.968, 13.812], [9.304, 4.631, 7.947], [4.519, 5.859, 5.12], [5.155, 7.275, 5.643], [0.322, 10.137, 7.137], [8.492, 9.908, 13.789], [3.608, 10.418, 12.836], [6.736, 7.377, 5.259], [6.099, 9.97, 12.607], [4.384, 8.617, 5.222], [4.37, 9.854, 7.768], [9.144, 3.908, 12.904], [9.691, 3.572, 10.382], [9.865, 4.664, 11.611], [8.979, 3.137, 5.796], [4.182, 5.932, 14.514], [10.008, 3.449, 8.832], [4.487, 2.25, 11.894], [9.079, 6.007, 11.332], [4.8, 2.792, 22.279], [2.896, 6.865, 19.616], [10.044, 1.381, 21.794], [4.802, 1.42, 23.753], [3.053, 3.91, 21.977], [1.053, 5.741, 18.836], [1.302, 2.795, 22.274], [8.364, 2.277, 20.15], [6.551, 1.463, 19.703], [1.369, 3.467, 16.39], [6.549, 1.381, 21.793], [4.798, 6.679, 23.724], [3.313, 2.372, 18.086], [3.405, 4.906, 19.445], [4.865, 0.087, 19.534], [3.055, 9.166, 21.965], [4.804, 3.865, 18.46], [8.713, 4.966, 19.969], [8.301, 4.24, 23.798], [8.94, 6.307, 17.817], [4.797, 4.237, 23.799], [1.304, 8.05, 22.245], [6.549, 5.388, 23.363], [10.049, 3.907, 21.982], [3.164, 7.573, 17.787], [4.807, 9.476, 23.783], [10.054, 0.125, 23.371], [10.063, 2.415, 16.385], [6.549, 3.908, 21.987], [1.303, 4.24, 23.792], [8.304, 8.046, 22.249], [2.72, 4.644, 15.241], [1.3, 6.68, 23.717], [6.546, 6.635, 21.771], [3.711, 4.733, 16.928], [9.748, 6.547, 19.65], [6.558, 9.164, 21.968], [3.053, 6.639, 21.767], [1.438, 0.329, 19.127], [7.729, 1.578, 12.483], [8.298, 1.422, 23.754], [1.305, 9.477, 23.783], [1.303, 1.421, 23.744], [10.193, 1.59, 19.517], [4.805, 8.047, 22.247], [8.298, 6.68, 23.726], [8.043, 4.513, 18.178], [4.709, 7.832, 20.118], [9.605, 8.837, 16.02], [5.881, 4.528, 11.669], [10.045, 6.636, 21.768], [8.307, 9.477, 23.788], [1.175, 5.975, 15.012], [6.547, 2.775, 18.16], [9.53, 0.99, 17.693], [3.052, 5.388, 23.356], [0.661, 0.785, 15.476], [8.298, 2.794, 22.28], [1.457, 2.698, 20.109], [6.453, 8.696, 19.456], [10.05, 5.388, 23.358], [8.855, 2.006, 14.764], [8.264, 7.95, 20.094], [6.556, 0.126, 23.372], [3.057, 1.383, 21.792], [10.441, 9.704, 14.493], [10.053, 9.165, 21.966], [3.056, 0.126, 23.369], [4.808, 2.649, 20.169], [1.714, 3.95, 18.436], [3.171, 1.138, 19.726], [7.422, 10.375, 19.004], [5.671, 3.179, 13.671], [2.299, 6.938, 12.805], [5.0, 6.834, 16.735], [10.272, 3.255, 18.371], [3.01, 1.225, 15.778], [8.955, 6.371, 15.362], [1.692, 8.637, 14.896], [6.147, 5.339, 18.027], [1.004, 8.896, 17.608], [9.968, 7.971, 11.298], [5.944, 2.826, 10.016], [5.328, 7.003, 12.186], [3.423, 3.086, 14.451], [5.238, 0.49, 14.924], [1.204, 7.894, 20.09], [7.6, 10.178, 16.477], [3.486, 5.594, 10.897]]}, "run_times": ["melt and quench of 2 cells with the learned potential PET-MAD, 64 runs (161 atoms): 1,931 to 5,747 s each on 4 vCPUs (AMD EPYC, Intel Xeon).", "r²SCAN relaxation in VASP, 128 runs (161 atoms): 1,063 to 5,224 s each on 16 vCPUs (AMD EPYC, Intel Xeon).", "HSE06 single point in VASP, 4 runs (161 atoms): 1,303 to 2,457 s each on 16 vCPUs (AMD EPYC, Intel Xeon)."]}